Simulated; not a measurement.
{"property": "how strain changes a point defect's energies", "host": "hcp Ti", "formula": "Ti", "defect": "Rh on a site of Ti", "symbol": "Rh_Ti", "method": "Plane-wave PAW DFT in our DFT code, in a supercell of 96 sites with 6×6×4 k-points, Methfessel–Paxton smearing of 0.2 eV and the defect's own symmetry, at 0 K and without vibrations, dispersion or spin–orbit coupling. It started on that site and was rattled and relaxed, and no other site was searched. PBEsol relaxed the atoms to 0.005 eV/Å without strain, and to 0.01 at each strain of the series. r²SCAN and RPBE each moved the atoms again, without strain. Each method has its own lattice and elastic constants, and its cutoff's middle is 390 eV in PBEsol, 450 eV in r²SCAN and 390 eV in RPBE. Each relaxed cell was searched for lower electronic states of that symmetry. A strained one starts from the unstrained structure and magnetic order, so another form may come lower under strain. Dipoles come from the stress less the perfect supercell's, averaged over the defect's own symmetry.", "known_error": "On about 4×4×4 k-points the main method (PBEsol, or RPBE in Fe, Co and Ni) missed 63 measured volumes of solutes and vacancies in elemental metals by just over 25% of their mean size on average, with every clear sign right, which narrowly fails a mark that was set beforehand. It was worst in iron and for both vacancies that were checked, whose contractions came out about twice the measured ones. No compound was checked. The series' departures from straight lines depend on the k-mesh, and are unsure.", "definitions": "Strain and stress are positive in tension. The conventional cell's a lies along x and its b in the plane of x and y, and tensors are listed as xx, yy, zz, yz, xz and xy. The elastic dipole is minus the formation energy's slope in the strain, with the atoms' chemical potentials fixed. The relaxation volume is that energy's slope in the pressure, where 1 Å³ is 6.24 meV/GPa. It's the crystal's change of volume at a fixed number of sites. An atom's listed neighbours are only its nearest, and may leave out bonds that are over about a tenth longer. Under biaxial strain the crystal is a film on the named plane with a free face, and under uniaxial stress a bar along the named direction with free sides, both by linear elasticity.", "notes": ["In this host the slopes under biaxial strain or uniaxial stress may depend on the k-mesh. In three of eight repeats on a finer k-mesh in non-cubic metals, a single defect's slope under biaxial strain or uniaxial stress moved by 12 to 17%, while its volume held.", "At a uniaxial strain of +1% in PBEsol, the defect may have changed its form, as an atom moved 0.45 Å and its energy is 32 meV lower than the stresses account for."], "host_crystal": {"space_group": "P6_3/mmc", "a_b_c_Å": {"PBEsol": [2.901, 2.901, 4.589], "r²SCAN": [2.935, 2.935, 4.637], "RPBE": [2.967, 2.967, 4.695]}, "volume_per_atom_Å3": {"PBEsol": 16.72, "r²SCAN": 17.3, "RPBE": 17.89}, "bulk_modulus_GPa": {"PBEsol": 120, "r²SCAN": 118, "RPBE": 106}, "elastic_constants_in_PBEsol_GPa": {"C11": 178, "C12": 95, "C13": 82, "C33": 201, "C44": 41, "C66": 41}}, "structure_in_PBEsol": {"point_group_within_0.04_Å": "3m", "in_words": "One Rh has 3 Ti at 2.72 Å and 9 Ti at 2.87 to 2.90 Å, and lies on a site of Ti, which in the perfect crystal has 12 neighbours at a mean 2.87 Å.", "nearest_atoms_Å": ["Rh 0.00 0.00 0.00", "Ti 1.42 -0.82 2.16", "Ti 0.00 1.65 2.16", "Ti -1.42 -0.82 2.16", "Ti 1.42 -0.82 -2.35", "Ti 0.00 1.64 -2.35", "Ti -1.42 -0.82 -2.35", "Ti -1.50 2.48 -0.12", "Ti -2.89 0.06 -0.12", "Ti 1.39 -2.54 -0.12", "Ti 2.89 0.06 -0.12", "Ti -1.39 -2.54 -0.12", "Ti 1.50 2.48 -0.12"]}, "elastic_dipole_eV": {"PBEsol": [-3.6, -3.6, -4.8, 0.0, 0.0, 0.0], "r²SCAN": [-3.9, -3.9, -5.4, 0.0, 0.0, 0.0], "RPBE": [-3.4, -3.4, -4.3, 0.0, 0.0, 0.0]}, "relaxation_volume_Å3": {"PBEsol": -5.3, "r²SCAN": -6.0, "RPBE": -5.6}, "slopes_of_the_formation_energy": {"meV_per_%_of_biaxial_strain": {"(0 0 1)": {"PBEsol": 32, "r²SCAN": 36, "RPBE": 35}}, "meV_per_%_of_strain_under_uniaxial_stress": {"[1 0 0]": {"PBEsol": 9, "r²SCAN": 11, "RPBE": 11}}}, "agreement_of_the_methods": "Each of the defect's volumes and slopes has 3 methods. Of the 3 that aren't close to zero, they agree on every sign, and their range is a median 11% of the largest size. With PBEsol in VASP at 600 eV, on the same lattice, elastic constants and k-points, the relaxation volume of the defect is -5.1 Å³ against -5.3, which differs by 1% of the host's volume per atom. Its dipole's components change by up to 0.2 eV and its principal values by 0.2, of at most 4.8.", "series_in_PBEsol": {"hydrostatic_pressure": {"volume_change_%": [-1.5, 0.0, 1.5], "pressure_GPa": [1.85, 0.0, -1.74], "defect": {"change_in_formation_energy_meV": [-60, 0, 59], "mean_distance_from_Rh_to_its_12_nearest_Ti_Å": [2.828, 2.844, 2.859]}}, "biaxial_strain_on_(0 0 1)": {"strain_%": [-2.0, -1.0, 0.0, 1.0, 2.0], "stress_GPa": [-4.26, -2.1, 0.0, 2.02, 3.93], "volume_change_per_unit_strain": 1.18, "defect": {"change_in_formation_energy_meV": [-88, -39, 0, 24, 29], "mean_distance_from_Rh_to_its_12_nearest_Ti_Å": [2.829, 2.836, 2.844, 2.851, 2.859]}}, "uniaxial_stress_along_[1 0 0]": {"strain_%": [-1.0, 0.0, 1.0], "stress_GPa": [-1.24, 0.0, 1.11], "volume_change_per_unit_strain": 0.34, "defect": {"change_in_formation_energy_meV": [-27, 0, -53], "mean_distance_from_Rh_to_its_12_nearest_Ti_Å": [2.841, 2.844, 2.879]}}}, "run_times": ["PBEsol relaxation, in our DFT code (96 atoms): 184 s on 32 vCPUs (Intel Xeon).", "PBEsol relaxation and search for lower states of the perfect supercell, in our DFT code (96 atoms): 93 s on 32 vCPUs (AMD EPYC).", "PBEsol relaxation and search for lower states, in our DFT code, 2 runs (96 atoms): 279 to 459 s each on 32 vCPUs (AMD EPYC).", "PBEsol relaxations and searches for lower states under strain of the perfect supercell, in our DFT code, 3 runs (96 atoms): 123 to 207 s each on 32 vCPUs (AMD EPYC).", "PBEsol relaxations and searches for lower states under strain, in our DFT code, 3 runs (96 atoms): 807 to 2,076 s each on 32 vCPUs (AMD EPYC, Intel Xeon).", "r²SCAN relaxation and search for lower states of the perfect supercell, in our DFT code (96 atoms): 90 s on 32 vCPUs (AMD EPYC).", "r²SCAN relaxation and search for lower states, in our DFT code (96 atoms): 1,195 s on 32 vCPUs (Intel Xeon).", "RPBE relaxation and search for lower states of the perfect supercell, in our DFT code (96 atoms): 54 s on 32 vCPUs (AMD EPYC).", "RPBE relaxation and search for lower states, in our DFT code (96 atoms): 559 s on 32 vCPUs (AMD EPYC)."]}